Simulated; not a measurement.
{"formula": "Dy5(BO3)2F9", "space_group": "C2/c", "property": "elastic stiffness", "method": {"name": "r²SCAN, from the stresses under strains of about 1% with the atoms relaxed, at 0 K", "program": "our DFT code", "known_error": "In our tests of r²SCAN on semiconductors and insulators without moments, the bulk modulus was typically 6% from the measured one (167 crystals), and the shear modulus 4%, mostly too high (57)."}, "notes": ["The constants are the independent ones, in Voigt's notation, with x along a and y in the plane of a and b.", "The first three moduli are a polycrystal's, as Hill's means of Reuss's and Voigt's bounds, and they give the sound speeds and the Debye temperature. The hydrostatic bulk modulus is a single crystal's, in the limit of zero pressure. The minimum conductivity is Cahill's estimate of what vibrations alone would carry in the same solid fully disordered, at high temperature, and isn't the crystal's.", "An elastically stable crystal can still have unstable vibrations.", "With 4f held in the core, any softening from those electrons' order or their response to a strain is left out. In our tests on 19 such crystals of trivalent lanthanides, eight of them elements, the bulk modulus was typically 4% from the measured one.", "The remaining notes are on the crystal's structure and ground state.", "Dy is calculated as trivalent, with its 4f electrons held in the core, so their moment and levels are left out. Its PAW file is pslibrary's, regenerated with an added f projector that was set by agreement with VASP.", "The gap in r²SCAN is usually too narrow, but the 4f levels that are left out, above all Pr's and Tb's, can really lie inside a wide gap, and make the real one narrower still."], "structure": {"cell": {"a": 20.326, "b": 6.074, "c": 8.228, "beta": 100.08}, "sites": [["Dy", "4e", 0, 0.1076, 0.25], ["Dy", "8f", 0.1101, 0.3886, 0.904], ["Dy", "8f", 0.194, 0.121, 0.3186], ["B", "8f", 0.1116, 0.0964, 0.5615], ["O", "8f", 0.0915, 0.2391, 0.4343], ["O", "8f", 0.0928, 0.1034, 0.7143], ["O", "8f", 0.159, 0.0591, 0.0382], ["F", "4e", 0, 0.4848, 0.25], ["F", "8f", 0.0313, 0.1798, 0.9833], ["F", "8f", 0.1323, 0.4242, 0.1838], ["F", "8f", 0.2111, 0.4248, 0.4808], ["F", "8f", 0.2236, 0.2252, 0.7882]], "relaxed_in": "r²SCAN", "starting_structure": "a calculated one from the Materials Project"}, "values": {"bulk_modulus_GPa": 133, "shear_modulus_GPa": 61.9, "young_modulus_GPa": 161, "poisson_ratio": 0.3, "elastically_stable": true, "elastic_constants_GPa": {"C11": 166, "C12": 94.0, "C13": 76.6, "C22": 226, "C23": 117, "C33": 270, "C44": 75.9, "C55": 56.5, "C66": 64.5, "C15": 17.7, "C25": -8.9, "C35": -2.7, "C46": -10.4}, "density_g_per_cm3": 7.31, "hydrostatic_bulk_modulus_GPa": 129, "bulk_modulus_bounds_GPa": [129, 138], "shear_modulus_bounds_GPa": [59.5, 64.4], "universal_anisotropy_index": 0.48, "bulk_over_shear_modulus": 2.15, "young_moduli_along_x_y_z_GPa": [116, 146, 203], "linear_compressibilities_along_x_y_z_per_TPa": [4.38, 1.67, 1.73], "longitudinal_sound_speed_km_per_s": 5.43, "transverse_sound_speed_km_per_s": 2.91, "mean_sound_speed_km_per_s": 3.25, "debye_temperature_K": 430, "minimum_lattice_thermal_conductivity_W_per_m_K": 1.2}, "ground_state": {"method": "r²SCAN", "program": "our DFT code", "energy_above_hull_meV_per_atom": 12, "magnetic_order_without_4f_moments": "none"}, "run_times": {"this_property": ["Our DFT code, r²SCAN relaxation in a fixed cell for the elastic constants, 9 runs (44 atoms, 48 k-points): from 49 s to 2.1 min (both of those: 6 steps) on 16 vCPUs (Intel Xeon), summing to 13 min."]}}